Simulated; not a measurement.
{"step": "Ru(C6H6)(tmm)* → Ru(tmm)* + C6H6*", "covered_by": "tmm*, 5 in the cell, or 3.1 a nm²", "abbreviations": {"tmm": "trimethylenemethane, C4H6", "C6H6": "benzene, C6H6"}, "face": "Ru(0001)", "about": "Part of a network of reactions for the thermal atomic layer deposition of Ru on itself. The slab was cut from the crystal at rev-vdW-DF2's lattice (a = 2.711, c = 4.276 Å), and is 6.4 Å thick, with its lowest 50% of atoms held. In rev-vdW-DF2's tests of this slab with Cl, CO and an adatom, a finer k-mesh than the energies' moved an energy of adsorption by up to 0.01 eV (0.5%), a wider cell (where the site was the same) by 0.01 eV (0.6%), and more held layers by 0.07 eV (3.3%), where the percentages are of those energies' mean size.", "method": "Plane-wave PAW DFT in our DFT code. rev-vdW-DF2 made the structures and vibrations, from starts that learned potentials proposed, and r²SCAN+rVV10, optB88-vdW and RPBE are single points on those structures. optB88-vdW is close kin to rev-vdW-DF2, so their agreement shows little. RPBE has no dispersion, so it binds large fragments too weakly, to the slab and to each other. A star marks what is adsorbed. Energies are electronic, with no zero-point energy unless they say so. PET-MAD ran with D3 dispersion. The slab is Ru100, with its lowest 50 atoms held, in a cell of 1.59 nm² by 27.5 Å, with a dipole correction. Its k-mesh is 2×2 shifted for structures and 3×3 shifted for energies, which are extrapolated from a Gaussian smearing of 0.2 eV. Each energy had a search for lower electronic states. rev-vdW-DF2's also tested for a magnet, and the other methods have spin only where it found one. In a bond or a structure the slab's atoms are marked (s) and the layer's (l), and z is from the slab's highest atom under the layer alone. Atoms count as bonded within 1.22 times the sum of their covalent radii plus 0.1 Å, and hollows of different stacking aren't told apart. Wavenumbers are with the slab held still, so by the reduced mass the stretch of a bond to one of its atoms is too low, by up to about half where that atom is much the lighter. The layer is held still too, so the stretch of a heavy atom's bond to one of its light atoms can be several times too low. The layer's copies are spectators, and whatever the equation names is added to them. Every structure has that same count, which stay whole on the slab but are arranged anew, and its energy is taken against the layer alone, as its own search arranged it, which needn't be the lowest way. What is added can squeeze the spectators into the rest of a small cell, which can cost more than on a wide face at this coverage. Only a metal atom that is added, bare or in a complex, may bond to spectators, and not if one of its ligands is their like. Any other bond to one counts as another species, and so as another step. Whether such a layer would form, or last at a process's temperature, isn't tested here. Each reactant and product is at its lowest found, in a cell of its own with the whole layer. But Ru(C6H6)(tmm)* was sought by landing the free molecule, so a lower form may lie behind a barrier. A path may pass through such a form, and the values still count from the given one.", "the_layer_alone_in_rev-vdW-DF2": {"copies_by_their_bonds": {"C to 1 Ru (×4)": 3, "C to 1 Ru (×3)": 2}}, "search": "The learned potential PET-MAD began 64 scans, tried tops in 256 further arrangements of the spectators, and refined the lowest. DFT tried 4 of its lowest paths, and a lower one may exist. Moves between sites, of the spectators too, are taken to be faster than the step.", "known_errors": ["Against 15 barriers of small molecules on Ru, Rh, Ir and NiAl, derived from measurements (three are those of functionals that match molecular beams, one of them RPBE), the mean absolute error was 0.41 eV (46% of the mean size) in rev-vdW-DF2, 0.50 (55%) in r²SCAN+rVV10, 0.35 (39%) in optB88-vdW and 0.16 (18%) in RPBE. On average rev-vdW-DF2 put the 7 from the gas 0.56 eV (77%) too low, the 5 splittings on the surface 0.29 eV (31%) too low and the 3 recombinations 0.28 eV (22%) too high. In rev-vdW-DF2, 29 differences between them of over 0.2 eV (0.87 on average) were 58% off, and 86% had the right sign. So rev-vdW-DF2 missed our pass mark (0.2 eV and 25%, with differences under 50% off and 85% right in sign). RPBE met it. Trends between faces are barely tested. No measured case had a halogen, a precursor or a large ligand, or was on Mo or a silicide.", "In all 26 whole reactions that were checked against tabulated enthalpies (of metal halides, carbonyls and RuO₄), all four methods put the way from the gaseous precursor to the film too far uphill, by a mean 1.6 to 1.9 eV a molecule (47% to 57% of the mean size). Their spread doesn't show this error, and how it's shared among the steps is unknown.", "That check is of clean faces. Among spectators only two values were checked, water's binding among O on Ru and CO's barrier to burning among O on Rh (with 0.44 of a layer, against the measured 0.5), and the mean absolute error was 0.18 eV (20% of the mean size) in rev-vdW-DF2, 0.33 (37%) in r²SCAN+rVV10, 0.18 (21%) in optB88-vdW and 0.27 (30%) in RPBE. These are too few for a pass.", "A lower arrangement may exist. A fragment that is no step's reactant has seldom had such a start.", "Of 161 random states and tops on covered faces, a search twice as long from another seed found one lower by over 0.1 eV for 29 (18%), by 1.12 eV at most, and only a higher one for 25. It found one for 1 of the 2 that had none.", "In 14 random cases with no spin in the narrower cells, VASP's r²SCAN+rVV10 gave the saddles' heights over their two ends within 0.008 eV of this program's on average (1.0% of their mean size), and 0.04 eV at worst."], "outcome": "On the lowest proposed path DFT found no saddle, and its products relaxed straight back to the reactants. The path may rise further, so the barrier is a lower bound for it. The top is no stationary point: DFT relaxed it with its reacting coordinates held where PET-MAD's path was highest, and with springs on any other bond within the adsorbate that was about to part.", "top_above_the_reactants_eV": {"covered": {"rev-vdW-DF2": 4.58, "r²SCAN+rVV10": 4.52, "optB88-vdW": 4.78, "RPBE": 6.13, "range": "1.61 eV, 32% of their mean size (0.26 eV without RPBE)"}}, "top_above_the_free_molecule_eV": {"covered": {"rev-vdW-DF2": 4.04, "r²SCAN+rVV10": 3.88, "optB88-vdW": 4.06, "RPBE": 6.47, "range": "2.59 eV, 56% of their mean size (0.18 eV without RPBE)", "signs": "agree"}}, "rates": {"about": "By transition-state theory, at kT/h over the highest in free energy of the top and the two sides, with no tunnelling, diffusion or count of equivalent paths. Where two fragments meet, a constant is per site, and is to be multiplied by both coverages. The adsorbate's atoms vibrate harmonically on a rigid slab, with imaginary modes and those under 50 cm⁻¹ raised to that, which understates the entropy of what is loosely bound. They leave out the layer's own vibrations and the entropy of its arrangements. The products apart have no energy here, so no rise to them is counted.", "°C": [200, 300, 400], "forward": {"rev-vdW-DF2_zero_point_change_to_the_top_eV": -0.1, "rev-vdW-DF2_prefactor_over_the_top_at_300_°C_per_s": "1.3e+11", "log10_rate_constant_per_s": {"rev-vdW-DF2": [-36.6, -28.3, -22.4], "r²SCAN+rVV10": [-36.0, -27.7, -22.0], "optB88-vdW": [-38.7, -30.0, -23.9], "RPBE": [-53.1, -41.9, -34.0], "range": [17.1, 14.2, 12.0], "range_without_RPBE": [2.7, 2.3, 1.9]}}, "from_the_gas": {"about": "Of an ideal gas that is trapped at every collision, and then either leaves or takes this step, on 15 sites a nm². It assumes a free way to where the path begins, which may be a ready hole in the layer, so the real chance may be orders of magnitude lower.", "collisions_per_site_and_s_at_10_Pa": [5300.0, 4800.0, 4400.0], "log10_chance_per_collision_if_the_way_in_is_free": {"rev-vdW-DF2": [-48.4, -40.9, -35.5], "r²SCAN+rVV10": [-46.7, -39.5, -34.3], "optB88-vdW": [-48.6, -41.0, -35.7], "RPBE": [-74.3, -62.2, -53.7], "range": [27.6, 22.7, 19.4], "range_without_RPBE": [1.9, 1.5, 1.4]}}}, "in_rev-vdW-DF2": {"apart": {"Ru(C6H6)(tmm)*": "it lies clear of the slab"}, "along_the_path": {"before": {"eV_against_the_top_on_the_structures_mesh": -1.58, "parting_Ru1–C16_Å": 2.43, "bonded": "Ru to 3 Ru; C to 1 Ru (×6)"}, "top": {"eV_against_the_top_on_the_structures_mesh": 0.0, "parting_Ru1–C16_Å": 2.33, "bonded": "C to 1 Ru (×6)"}}, "at_the_top": {"bonds_to_the_slab_Å": {"C12–Ru(s)": [2.25], "C14–Ru(s)": [2.24], "C16–Ru(s)": [2.2], "C18–Ru(s)": [2.21], "C20–Ru(s)": [2.25], "C22–Ru(s)": [2.2]}, "own_bonds_Å": {"Ru1–C2": 2.17, "Ru1–C5": 2.01, "C2–C5": 1.44, "Ru1–C6": 2.07, "C5–C6": 1.46, "Ru1–C9": 2.15, "C5–C9": 1.44, "C12–C14": 1.42, "Ru1–C16": 2.33, "C14–C16": 1.46, "Ru1–C18": 2.24, "C16–C18": 1.45, "C18–C20": 1.45, "C12–C22": 1.46, "C20–C22": 1.43}, "bader_charge_e": -0.54, "bader_charges_e": {"Ru1": 0.47, "C2": -0.13, "C5": -0.08, "C6": -0.12, "C9": -0.13, "C12": -0.11, "C14": -0.1, "C16": -0.21, "C18": -0.23, "C20": -0.12, "C22": -0.11}, "work_function_eV": {"the_layer_alone": 4.09, "with_it": 4.23}, "wavenumbers_cm-1": "24 41 56 74 89 97 178 192 243 301 312 326 364 386 399 434 440 446 491 541 560 573 720 731 744 748 754 766 780 812 846 865 871 882 895 915 917 933 969 975 992 1006 1008 1074 1137 1146 1287 1307 1323 1338 1352 1383 1393 1422 1426 1438 1450 2672 2765 3000 3010 3017 3026 3072 3083 3090 3100 3116 3147", "to_the_nearest_spectators_Å": ["H21–H(l) 1.64", "H15–H(l) 1.70", "H21–H(l) 1.99"]}}, "notes": ["Ru(C6H6)(tmm)* is bound differently on the clean face (C to 1 Ru (×3)), so the two faces' values are of unlike states.", "The clean face's top is no saddle.", "In RPBE the reactant lies above the free molecule at this structure, so barriers and rates from that state mean little there."], "run_times": ["a search for a fragment's layers with the learned potential PET-MAD (180 atoms): 4,801 s on 16 vCPUs (Intel Xeon).", "anneals by molecular dynamics, and relaxations with a learned potential, and not DFT (150 atoms): 109 s on one shared H100.", "relaxations with a learned potential, and not DFT (150 atoms): 3 s on one shared H100.", "rev-vdW-DF2 relaxation of a slab in our DFT code, 4 runs (150 atoms): 424 to 1,070 s each on 16 vCPUs (Intel Xeon).", "rev-vdW-DF2 single point on a slab in our DFT code, with a search for lower electronic states, 4 runs (150 to 173 atoms): 98 to 1,534 s each on 16 vCPUs (AMD EPYC).", "a search for a fragment's poses with the learned potential PET-MAD (123 atoms): 1,322 s on 16 vCPUs (AMD EPYC).", "a search for a step's saddles with the learned potential PET-MAD, 2 runs (123 to 173 atoms): 7,072 to 12,391 s each on 16 vCPUs (AMD EPYC, Intel Xeon).", "a search for a fragment's poses among spectators with the learned potential PET-MAD (173 atoms): 988 s on 16 vCPUs (AMD EPYC).", "rev-vdW-DF2 search for a saddle and its ends in our DFT code, with the learned potential PET-MAD choosing the steps (173 atoms): 5,359 s on 16 vCPUs (Intel Xeon).", "r²SCAN+rVV10 single point on a slab in our DFT code, with a search for lower electronic states, 2 runs (150 to 173 atoms): 374 to 1,213 s each on 16 vCPUs (AMD EPYC, Intel Xeon).", "optB88-vdW single point on a slab in our DFT code, with a search for lower electronic states, 2 runs (150 to 173 atoms): 156 to 194 s each on 16 vCPUs (AMD EPYC).", "RPBE single point on a slab in our DFT code, with a search for lower electronic states, 2 runs (150 to 173 atoms): 133 to 263 s each on 16 vCPUs (Intel Xeon).", "rev-vdW-DF2 force constants of an adsorbate by finite differences in our DFT code, 4 runs (173 atoms): 1,444 to 6,346 s each on 16 vCPUs (AMD EPYC, Intel Xeon)."]}